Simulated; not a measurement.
{"reaction": "Sn(OEt)4 → Sn(OEt)3 + OEt", "what": "Loss of OEt from tetraethoxotin as a radical, in the gas", "ligands": {"OEt": "ethoxo"}, "about": "Each species is calculated as one uncharged molecule in vacuum, in its lowest form found, whatever its form in a real solid, liquid or vapour. Molecules are chosen to fill series, and some have never been made.", "series": ["Loss of OEt from M(OEt)4 as a radical, in the gas", "Loss of X from SnX4 as a radical, in the gas", "Loss of OEt from Sn(OEt)Z3 as a radical, in the gas"], "method": {"program": "The DFT code, in Gaussian basis sets, with all electrons and scalar relativity (X2C).", "structures": "Shapes, conformers and spins were searched with the learned potential OrbMol-v2. The lowest few of each spin were then relaxed in PBE0-D3(BJ), which also gave the harmonic vibrations. That used x2c-TZVPPall on C and H, and the energies' basis on other atoms.", "energies": "Single points on those structures, each with a search for lower electronic states, in x2c-TZVPPall (quadruple zeta from K on) with added diffuse functions, and with no counterpoise correction. Open shells are unrestricted, and so is a singlet where that lowers it. Each species has the spin that is lowest in ωB97M-V, which is the main method. ωB97M(2) is a double hybrid.", "CCSD(T)": "On restricted Hartree–Fock orbitals, in x2c-TZVPPall, plus MP2's change on going to x2c-QZVPPall with added diffuse functions. Hf to Hg instead have cc-pwCVTZ-PP and cc-pwCVQZ-PP, with core potentials. The valence is correlated, with any shells just under it, and the rest is frozen. It isn't extrapolated to a complete basis.", "thermal_terms": "An ideal gas at 1 bar, of rigid rotors with PBE0-D3(BJ)'s unscaled harmonic vibrations. The entropy of modes under about 100 cm⁻¹ is damped by Grimme's formula. Only one conformer counts, so entropies and free energies of floppy molecules are rough. All the methods share these terms, and the spin–orbit shift.", "charges_and_bond_orders": "Intrinsic charges and spin populations come from the DFT code's own form of intrinsic atomic orbitals, and bond orders are Wiberg–Mayer indices in similar orbitals.", "spin_orbit_coupling": "Its shift is that of self-consistent two-component PBE0, in a triple-zeta basis with spin–orbit core potentials on heavy atoms. A light degenerate radical has its first-order lowering instead, and a free F, Cl or Br atom has its hydride's shift plus that lowering (an atom's from the DFT code's built-in PBE atom)."}, "check_against_measurements": "This reaction counts as unchecked, as the check had too few cases like it. On 36 measured main-group bond enthalpies (nearly all to H, halogens or alkyls, and none of them to Ga or In), ωB97M-V is off by a mean of 10 kJ/mol (3.1%), and passes the marks that were set beforehand.", "check_of_the_search": "Of 139 random reactions that were searched again, with 2.5 times the effort and other random starts, 0 of 263 species and 2 of 32 saddles came out over 4 kJ/mol lower. The largest fall in a barrier was 41 kJ/mol (13%). The reaction enthalpies moved by a mean of 0.1 kJ/mol (0.04%). That leaves out 1 whose repeat hadn't ended.", "products_less_reactants": {"enthalpy_at_298_K_kJ_per_mol": {"ωB97M-V": 312.7, "PBE0-D3(BJ)": 290.6, "r²SCAN-D4": 281.8, "ωB97M(2)": 323.0, "CCSD(T)": 329.7}, "agreement": "The 5 values agree on its sign. They span 48 kJ/mol, or 15% of ωB97M-V's.", "its_parts_kJ_per_mol": {"ωB97M-V electronic energy": 328.5, "spin–orbit shift": -0.2, "PBE0-D3(BJ) zero-point energy": -17.9, "heating to 298 K": 2.2}, "PBE0-D3(BJ)_entropy_at_298_K_J_per_mol_K": 218, "ωB97M-V_Gibbs_energy_at_1_bar_kJ_per_mol": {"298 K": 248, "500 K": 201, "700 K": 154}, "D3(BJ)_dispersion's_part_of_PBE0's_value_kJ_per_mol": 16.2}, "the_broken_bond_in_PBE0-D3(BJ)": {"ligand": "OEt", "distances_Å": {"Sn–O": 1.949}, "bond_order": 0.73, "relaxed_force_constant_N_per_m": 326, "ligand's_intrinsic_charge_e": -0.45, "ligand's_Bader_charge_e": -0.61, "electronic_energy_to_part_the_unrelaxed_fragments_kJ_per_mol": 325, "their_relaxation_afterwards_kJ_per_mol": {"the rest": -13, "the ligand": -7}}, "ceilings_on_the_rate": {"method": "A rough ceiling, as no path was searched: the equilibrium constant, times the rate at which the two products would rejoin if every collision of hard spheres 5 Å across did so, and at most kT/h. A barrier to rejoining, a change of spin or the need to line up makes the real rate lower, perhaps by powers of ten. It's the forward rate alone, in the high-pressure limit, so a small molecule at a reactor's pressure can be far slower, and a surface far faster. The rates aren't checked against measurements, and an error of 10 kJ/mol changes one 8-fold at 300 °C. The methods share their entropies, whose error can be tenfold too, and isn't in the spread.", "200 °C": {"log10_of_the_rate_per_s": {"ωB97M-V": -13.1, "PBE0-D3(BJ)": -10.6, "r²SCAN-D4": -9.7, "ωB97M(2)": -14.2, "CCSD(T)": -14.9}, "spread_across_methods_in_powers_of_ten": 5.3, "in_ωB97M-V": {"set_by": "the products' parting", "ΔH_kJ_per_mol": 312, "log10_of_the_prefactor_of_exp(−ΔH/RT)_per_s": 21.4}}, "300 °C": {"log10_of_the_rate_per_s": {"ωB97M-V": -7.0, "PBE0-D3(BJ)": -5.0, "r²SCAN-D4": -4.2, "ωB97M(2)": -7.9, "CCSD(T)": -8.5}, "spread_across_methods_in_powers_of_ten": 4.4, "in_ωB97M-V": {"set_by": "the products' parting", "ΔH_kJ_per_mol": 311, "log10_of_the_prefactor_of_exp(−ΔH/RT)_per_s": 21.4}}, "400 °C": {"log10_of_the_rate_per_s": {"ωB97M-V": -2.7, "PBE0-D3(BJ)": -1.0, "r²SCAN-D4": -0.3, "ωB97M(2)": -3.5, "CCSD(T)": -4.1}, "spread_across_methods_in_powers_of_ten": 3.7, "in_ωB97M-V": {"set_by": "the products' parting", "ΔH_kJ_per_mol": 310, "log10_of_the_prefactor_of_exp(−ΔH/RT)_per_s": 21.3}}}, "species": [{"species": "Sn(OEt)4", "name": "tetraethoxotin", "formula": "C8H20O4Sn", "spin": "singlet", "starts_relaxed": {"by the learned potential": 64, "by DFT, until clearly higher": 2}, "in_PBE0-D3(BJ)": {"bonds_to_the_centre": [{"ligand": "OEt", "count": 4, "distances_Å": {"Sn–O": 1.949}, "bond_order": 0.73, "relaxed_force_constant_N_per_m": 326, "ligand's_intrinsic_charge_e": -0.45}], "angles_degrees": {"O–Sn–O": [105, 118]}, "centre's_charge_e": {"intrinsic": 1.8, "Bader": 2.44}, "dipole_moment_D": 0.01, "highest_filled_level_eV": -7.68, "orbital_gap_eV": 6.63, "zero_point_energy_kJ_per_mol": 736.0, "entropy_at_298_K_J_per_mol_K": 598, "strongest_harmonic_infrared_bands_[cm⁻¹,km/mol]": [[579, 154], [1099, 343], [1128, 522], [3021, 220], [3109, 184]], "atoms_Å": "Sn 0.000 0.000 0.000; C -3.159 0.244 -1.198; C -2.595 -1.103 -0.807; O -1.646 -1.017 0.240; H -3.925 0.132 -1.968; H -3.603 0.742 -0.335; H -2.379 0.896 -1.606; H -3.395 -1.751 -0.437; H -2.156 -1.593 -1.684; C 2.800 0.587 -1.815; C 1.446 0.576 -2.487; O 0.526 -0.294 -1.854; H 3.216 -0.421 -1.768; H 2.732 0.977 -0.795; H 3.497 1.225 -2.363; H 1.540 0.217 -3.516; H 1.043 1.595 -2.531; C -1.238 2.099 2.354; C -0.059 2.516 1.505; O -0.080 1.936 0.214; H -2.178 2.340 1.855; H -1.222 1.022 2.552; H -1.217 2.609 3.320; H 0.877 2.273 2.021; H -0.074 3.599 1.349; C 1.583 -2.921 0.662; C 1.203 -1.989 1.789; O 1.203 -0.627 1.400; H 0.847 -2.884 -0.148; H 2.557 -2.652 0.250; H 1.628 -3.954 1.015; H 0.225 -2.273 2.195; H 1.929 -2.069 2.603"}}, {"species": "Sn(OEt)3", "name": "triethoxotin", "formula": "C6H15O3Sn", "spin": "doublet", "⟨S²⟩_in_ωB97M-V": 0.758, "starts_relaxed": {"by the learned potential": 48, "by DFT, until clearly higher": 3}, "in_PBE0-D3(BJ)": {"bonds_to_the_centre": [{"ligand": "OEt", "count": 2, "distances_Å": {"Sn–O": 1.977}, "bond_order": 0.77, "relaxed_force_constant_N_per_m": 266, "ligand's_intrinsic_charge_e": -0.44}, {"ligand": "OEt", "count": 1, "distances_Å": {"Sn–O": 1.987}, "bond_order": 0.77, "relaxed_force_constant_N_per_m": 246, "ligand's_intrinsic_charge_e": -0.42}], "angles_degrees": {"O–Sn–O": [103, 104, 108]}, "centre's_charge_e": {"intrinsic": 1.3, "Bader": 1.77}, "centre's_intrinsic_spin_population": 0.53, "dipole_moment_D": 1.11, "highest_filled_level_eV": -6.51, "orbital_gap_eV": 2.72, "zero_point_energy_kJ_per_mol": 549.0, "entropy_at_298_K_J_per_mol_K": 537, "strongest_harmonic_infrared_bands_[cm⁻¹,km/mol]": [[529, 105], [1088, 213], [1120, 282], [3000, 166], [3045, 94]], "atoms_Å": "Sn 0.000 0.000 0.000; C 2.267 -2.218 -1.926; C 1.465 -2.509 -0.677; O 0.218 -1.839 -0.693; H 1.694 -2.484 -2.816; H 3.195 -2.794 -1.927; H 2.521 -1.158 -1.977; H 2.054 -2.244 0.209; H 1.247 -3.580 -0.603; C 2.145 2.469 -1.760; C 2.108 2.106 -0.292; O 1.829 0.733 -0.102; H 2.884 1.860 -2.283; H 1.169 2.304 -2.220; H 2.414 3.521 -1.886; H 1.377 2.740 0.228; H 3.079 2.301 0.175; C -2.560 -0.517 -2.361; C -2.347 0.827 -1.701; O -1.003 1.063 -1.346; H -1.931 -0.612 -3.247; H -3.604 -0.635 -2.660; H -2.306 -1.338 -1.685; H -2.622 1.632 -2.392; H -3.005 0.931 -0.828"}}, {"species": "OEt", "name": "ethoxyl radical", "formula": "C2H5O", "smiles": "CC[O]", "spin": "doublet", "⟨S²⟩_in_ωB97M-V": 0.754}], "run_times": ["search over shapes, conformers and spins, with the learned potential OrbMol-v2, 3 runs (8 to 33 atoms): 22 to 1,170 s each on 4 vCPUs (AMD EPYC).", "PBE0-D3(BJ) relaxations and vibrations, in the DFT code, 2 runs (25 to 33 atoms): 442 to 668 s each on 16 vCPUs (AMD EPYC).", "single points in four functionals, with PBE0's charges and bond orders, in the DFT code, 2 runs (25 to 33 atoms): 118 to 234 s each on 16 vCPUs (AMD EPYC).", "PBE0-D3(BJ) relaxations and vibrations, in the DFT code (8 atoms): 45 s on 4 vCPUs (AMD EPYC).", "single points in four functionals, with PBE0's charges and bond orders, in the DFT code (8 atoms): 31 s on 4 vCPUs (AMD EPYC).", "PBE0 single points without and with spin–orbit coupling, in the DFT code (33 atoms): 32 s on 16 vCPUs (AMD EPYC).", "CCSD(T) in a triple-zeta basis, and MP2 in a quadruple-zeta one, in the DFT code, 2 runs (25 to 33 atoms): 59 to 60 s each on one H200.", "PBE0 single points without and with spin–orbit coupling, in the DFT code (25 atoms): 112 s on 8 vCPUs (AMD EPYC).", "PBE0 single points without and with spin–orbit coupling, in the DFT code (8 atoms): 19 s on 4 vCPUs (AMD EPYC).", "CCSD(T) in a triple-zeta basis, and MP2 in a quadruple-zeta one, in the DFT code (8 atoms): 27 s on 8 vCPUs (AMD EPYC).", "PBE0-D3(BJ) single points of the two unrelaxed fragments, in the DFT code (25 atoms): 22 s on 8 vCPUs (AMD EPYC)."]}